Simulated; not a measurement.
{"formula": "Y3Sc4Se8", "space_group": "C2/m", "property": "electric field gradients and quadrupole couplings", "method": {"name": "r²SCAN", "program": "dft", "known_error": "In our tests on 74 crystals, 83 quadrupole couplings of various elements lay typically 10% from the measured ones, and within 25% four times in five, though small ones can be far off."}, "caution": "Some of these results are doubtful; see the notes after them.", "values": {"sites": null}, "structure": {"cell": {"a": 11.184, "b": 11.177, "c": 7.879, "beta": 134.73}, "sites": [["Y", "2a", 0, 0, 0], ["Y", "4f", 0.25, 0.25, 0.5], ["Sc", "2b", 0, 0.5, 0], ["Sc", "2d", 0, 0.5, 0.5], ["Sc", "4e", 0.25, 0.25, 0], ["Se", "4g", 0, 0.255, 0], ["Se", "4h", 0, 0.2525, 0.5], ["Se", "4i", 0.2574, 0, 0.0049], ["Se", "4i", 0.2573, 0, 0.5099]], "relaxed_in": "r²SCAN", "starting_structure": "a calculated one from the Alexandria database"}, "ground_state": {"method": "r²SCAN", "program": "dft", "energy_above_hull_meV_per_atom": 28, "magnetic_order": "none"}, "notes_on_the_results": {"notes": ["The gradients are for atoms at rest. Vzz is the tensor's principal value of largest size, in 10²¹ V/m², and η its asymmetry. C_Q is the size of eQVzz/h, for ⁴⁵Sc, which has spin 7/2 and Q = −220 mb (Stone, IAEA, INDC(NDS)-0833, 2021). A site's number counts its element's sites in the structure's order. None is given as a value, since a gradient at Sc didn't settle.", "At Sc1, Vzz = +0.24 at 49° to its shortest bond (to Se) and η = 0.76, so ⁴⁵Sc has C_Q = 1.30 MHz and its highest NQR line at 0.262 MHz. A coarser mesh of k-points changes it by 17%.", "At Sc2, Vzz = +0.114 along a (towards a neighbouring Se) and η = 0.23, so ⁴⁵Sc has C_Q = 0.605 MHz and its highest NQR line at 0.129 MHz. A coarser mesh of k-points changes it by 14%.", "The gradient at Sc3 didn't settle, since its Vzz of about +0.23 changes by 0.07 on a coarser mesh of k-points.", "Vzz at other sites: Y1 +0.40, Y2 +0.86, Se1 −3.75 (with η = 0.92, so of unsure sign), Se2 +5.25, Se3 +3.50 (with η = 0.84, so of unsure sign), Se4 +2.79.", "At another element's site that isn't called unsure, a coarser mesh of k-points may change the gradient by up to a quarter, or by 0.04 × 10²¹ V/m² where it is small."]}, "run_times": {"this_property": ["r²SCAN single point with electric field gradients, 2 runs (15 atoms): 16 s (300 k-points) and 26 s (8×8×8 k-mesh) on 16 vCPUs (AMD EPYC)."]}}